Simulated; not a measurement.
{"formula": "LiTl2SbO6", "space_group": "R3", "property": "relaxed structure and formation energy", "method": {"name": "r²SCAN", "program": "our DFT code", "known_error": "On oxides and halides in our tests, it missed measured formation enthalpies by 0.07 eV per atom and volumes by 1% on average. Its competing phases and elements may have used any of our builds. Put on one zero, their energies agreed within 0.13 meV per atom in nine of ten, but about one magnetic run in fifty ended in another state."}, "notes": ["A learned potential took the relaxation's first steps, and DFT finished it. No distortion of lower symmetry was looked for, except any that an order of spins or orbitals brings, so the crystal may be unstable against one.", "The values with spin–orbit coupling rest on a further run, with no atom moved. All the others leave it out. In our tests on six compounds, our DFT code and VASP differed by 0.01 eV per atom on average in the coupling's effect on the formation energy.", "The hull is built from a list of measured and predicted phases of these elements, in the same method. Most of those were relaxed by a learned potential and then loosely by DFT, which in a few left the potential's cell as it was.", "Without spin–orbit coupling, which lowers free atoms of Tl, Pb, Bi and Po, the cohesive energy is too high.", "A label such as Tl1 counts that element's sites, in the structure's order.", "The formation energy is relative to bcc Li, hcp Tl, rhombohedral Sb and O₂ molecules.", "Our list of phases has no other structure of this formula, so none was compared.", "The gap in r²SCAN is typically 20 to 30% too narrow, by our tests."], "structure": {"cell": {"a": 5.495, "c": 14.312}, "sites": [["Li", "3a", 0, 0, 0], ["Tl", "3a", 0, 0, 0.2307], ["Tl", "3a", 0, 0, 0.7342], ["Sb", "3a", 0, 0, 0.5156], ["O", "9b", 0.0301, 0.7311, 0.6044], ["O", "9b", 0.0518, 0.3373, 0.1106]], "relaxed_in": "r²SCAN", "before_relaxation": {"source": "a calculated one from the Alexandria database", "space_group": "R3", "cell": {"a": 5.571, "c": 14.681}, "sites": [["Li", "3a", 0, 0, 0], ["Tl", "3a", 0, 0, 0.2304], ["Tl", "3a", 0, 0, 0.7356], ["Sb", "3a", 0, 0, 0.5207], ["O", "9b", 0.027, 0.7298, 0.6087], ["O", "9b", 0.0505, 0.3383, 0.116]]}}, "values": {"formation_energy_eV_per_atom": -1.289, "energy_above_hull_meV_per_atom": 29, "cohesive_energy_eV_per_atom": 3.82, "band_gap_eV": 1.12, "gap_is_direct": true, "least_direct_gap_eV": 1.12, "density_g_per_cm3": 8.43, "volume_Å3_per_atom": 12.47, "magnetic_order": "none", "formation_energy_with_spin_orbit_eV_per_atom": -1.266, "band_gap_with_spin_orbit_eV": 1.09, "least_direct_gap_with_spin_orbit_eV": 1.09, "dimensions_of_bonding": 3, "is_polar": true, "nearest_neighbours_Å": {"Sb–O": 1.98, "Li–O": 2.07, "Tl–O": 2.18}, "neighbours": {"Li": "6 O (3 at 2.07 and 3 at 2.34 Å) [LiO₆ octahedron, uneven bonds, angles 79 to 103°]", "Tl1": "6 O (3 at 2.18 and 3 at 2.44 Å)", "Tl2": "6 O (3 at 2.19 and 3 at 2.43 Å)", "Sb": "6 O (3 at 1.98 and 3 at 2.02 Å) [SbO₆ octahedron, angles 85 to 96°]", "O1": "1 Sb at 2.02 Å, 1 Li at 2.07 Å and 2 Tl at 2.18 and 2.43 Å", "O2": "1 Sb at 1.98 Å, 2 Tl at 2.19 and 2.44 Å and 1 Li at 2.34 Å"}, "shortest_distances_of_other_pairs_Å": {"Tl–Sb": 3.13, "Li–Tl": 3.3, "Li–Sb": 3.84, "Tl–Tl": 3.94}, "lowest_mixture_of_other_formulas": [{"formula": "Tl2O3", "space_group": "Ia-3", "share_of_atoms": 0.5, "formation_energy_eV_per_atom": -0.783, "structure_is_from": "the Materials Project"}, {"formula": "LiSbO3", "space_group": "Pnna", "share_of_atoms": 0.5, "formation_energy_eV_per_atom": -1.853, "structure_is_from": "the Materials Project"}], "energy_above_that_mixture_meV_per_atom": 29}, "notes_on_the_results": {"notes": ["Through its 6 O, Li shares a face with 1 Tl, edges with 3 Tl, and corners with 3 Tl and 6 Sb. Through its 6 O, Tl1 shares a face with 1 Li, edges with 3 Sb, and corners with 3 Li and 6 Tl (Tl–O–Tl 116 to 120°). Through its 6 O, Tl2 shares a face with 1 Sb, edges with 3 Li, and corners with 6 Tl (Tl–O–Tl 116 to 120°) and 3 Sb. Through its 6 O, Sb shares a face with 1 Tl, edges with 3 Tl, and corners with 6 Li and 3 Tl.", "No moments survive from a start with parallel spins.", "The band gap is direct, at Γ."]}, "run_times": {"relaxation_and_ground_state": ["The learned potential PET-MAD, first guess at the structure, which DFT may not use (10 atoms): 10 s on 4 vCPUs (AMD EPYC).", "Our DFT code, r²SCAN single point, 3 runs (10 atoms): from 7 s (4×4×4 k-mesh) to 22 s (7×7×7 k-mesh) on 4 vCPUs (Intel Xeon), summing to 45 s.", "Our DFT code, r²SCAN relaxation (10 atoms, 98 k-points, 6 steps): 32 s on 4 vCPUs (Intel Xeon).", "Our DFT code, r²SCAN single point with band energies, 2 runs (10 atoms, 98 k-points): 10 s (bands at 3 k-points) and 26 s (bands at 88 k-points) on 4 vCPUs (Intel Xeon).", "Our DFT code, r²SCAN+SOC single point with band energies (10 atoms, 4×4×4 k-mesh, bands at 8 k-points): 24 s on 4 vCPUs (Intel Xeon).", "Together these used 9.8 vCPU-minutes."]}}